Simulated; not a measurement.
{"formula": "Pr3NbO7", "space_group": "Cmcm", "property": "surface energy and band edges", "of": {"face": "(1 0 1)", "termination": "half a plane of O, with O at 0.56 Å and O at 0.83 Å beneath it as cut"}, "method": {"name": "r²SCAN on a slab, with HSE06 for the band edges that are marked so", "program": "our DFT code", "known_error": "In our tests on ten faces, ionisation energies were on average 0.4 eV off in HSE06 and 0.8 in r²SCAN, and up to 1.1 and 1.7 too low (MgO), and seven faces' affinities 0.3 and 0.4 eV off on average, and up to 0.9 and 1.2; the surface energy is untested."}, "notes": ["The band edges are the crystal's own, and leave out the face's states in the gap.", "The cut leaves half of one plane on each side, and a face that ends in a whole plane can have very different values.", "The cut breaks 13.8 Pr–O (2.42 to 2.67 Å) and 2.0 Nb–O (2.00 Å) bonds per nm², for the two new faces together.", "The band edges leave out the 4f levels of Pr, which may really lie in the gap and set the ionisation energy or the affinity.", "The slab is bare and stoichiometric. A learned potential (PET-OMat) chose its cut and starting positions, from which r²SCAN relaxed it, with its middle held. A reconstruction may have been missed.", "The remaining notes are on the crystal's structure and ground state.", "Pr is calculated as trivalent, with its 4f electrons held in the core, so their moment and levels are left out. Its PAW file is pslibrary's, regenerated with an added f projector that was set by agreement with VASP.", "Pr's filled 4f level can really lie above the anions' bands, and narrow the gap greatly.", "The gap in r²SCAN is usually too narrow, unless a real 4f level lies inside it."], "caution": "Some of these results are doubtful; see the notes after them.", "structure": {"cell": {"a": 11.085, "b": 7.532, "c": 7.723}, "sites": [["Pr", "4a", 0, 0, 0], ["Pr", "8g", 0.2245, 0.3009, 0.25], ["Nb", "4b", 0, 0.5, 0], ["O", "4c", 0, 0.4304, 0.25], ["O", "8g", 0.1307, 0.0248, 0.25], ["O", "16h", 0.1253, 0.3147, 0.536]], "relaxed_in": "r²SCAN", "starting_structure": "a calculated one from the Materials Project", "slab": {"atoms": 132, "thickness_A": 19.0, "surface_cell": {"a": 7.53, "b": 13.51, "gamma": 90.0}}}, "values": {"surface_energy_J_per_m2": 0.9, "ionisation_energy_eV": 6.28, "electron_affinity_eV": 2.99, "ionisation_energy_hse06_eV": 6.98, "electron_affinity_hse06_eV": 2.69, "gap_at_face_eV": 3.13, "filled_surface_states_above_valence_top_eV": 0.16, "tensile_surface_stress_averaged_over_directions_N_per_m": 0.8, "outer_atoms_move_out_from_slab_middle_A": {"O": -0.14}}, "ground_state": {"method": "r²SCAN", "program": "our DFT code", "energy_above_hull_meV_per_atom": 0, "magnetic_order_without_4f_moments": "none"}, "notes_on_the_results": {"notes": ["Relaxing moves O atoms by up to 1.5 Å, so the values are of a face that has rearranged, and may no longer end as it was cut.", "Relaxed in a learned potential, the crystal itself gains a little by distorting, which may have lowered this surface energy by up to 0.04 J/m².", "The surface stress isn't converged with thickness: a thinner slab gives 1.0 N/m."]}, "run_times": {"this_property": ["The learned potential PET-OMat, first guess at the structure, which DFT may not use (22 atoms): 9 s on 4 vCPUs (AMD EPYC).", "The learned potential PET-OMat, screening and relaxations of candidate slabs, 3 runs (at most 128 atoms): from 2.9 min (1 face) to 9.0 min (13 faces) on 16 vCPUs (AMD EPYC), summing to 16 min.", "Our DFT code, r²SCAN relaxation in a fixed cell, 8 runs (cell with vacuum): from 36 s (44 atoms, 9 k-points, 9 steps) to 2.3 min (132 atoms, 6 k-points, 7 steps) on 16 vCPUs, summing to 10 min.", "Our DFT code, r²SCAN single point, 12 runs (cell with vacuum): from 18 s (88 atoms, 2 k-points) to 75 s (132 atoms, 6 k-points) on 16 vCPUs, summing to 7.2 min.", "Our DFT code, r²SCAN single point, 6 runs: from 13 s (22 atoms, 36 k-points) to 32 s (44 atoms, 24 k-points) on 4 vCPUs, summing to 2.2 min.", "Our DFT code, r²SCAN single point with band energies, 4 runs (cell with vacuum): from 50 s (66 atoms, 9 k-points, bands at 13 k-points) to 2.6 min (132 atoms, 6 k-points, bands at 17 k-points) on 16 vCPUs, summing to 7.0 min.", "Our DFT code, r²SCAN single point with band energies (22 atoms, 3×3×3 k-mesh, bands at 1 k-point): 12 s on 4 vCPUs (AMD EPYC).", "Our DFT code, HSE06 single point with band energies (22 atoms, 3×3×3 k-mesh, bands at 4 k-points): 2.8 min on 16 vCPUs (AMD EPYC).", "Our DFT code, HSE06 single point, 2 runs (88 atoms, cell with vacuum): 35 min (4 k-points) and 42 min (2 k-points) on 32 vCPUs (AMD EPYC).", "Our DFT code, HSE06 single point, 2 runs (44 atoms, 4 k-points, cell with vacuum): 7.0 to 9.9 min each on 16 vCPUs (AMD EPYC).", "Together these used 58 vCPU-hours.", "These runs were for 4 cuts of its faces together."]}}